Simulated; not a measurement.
{"formula": "Ba(AsF6)(BF4)", "space_group": "Pnma", "property": "orbital make-up of the electronic states", "method": {"name": "r²SCAN, with Löwdin's projections of the states", "program": "our DFT code", "known_error": "In our tests on 61 crystals, our DFT code and VASP agreed within 0.05 eV on a centre and 1 point on a share nine times in ten, but another choice of orbitals often changes a share by 10 to 60% of itself, and typically moves a centre by 0.1 eV, or by 0.3 for an early metal's d and 0.7 for a metal's p."}, "notes": ["Our DFT code projects the states on free atoms' orbitals, made orthogonal by Löwdin's method, and our own script averages over energy, so counts and shares are approximate.", "A shell's centre is the mean energy of the middle 80% of its filled states, over all its element's atoms, and its marks are the means around their 10% and 90% points. Its count includes its share of the bonds, so a formally empty shell has one too.", "What a shell has below the lowest energy that is counted, as in the 2s bands of N, O and F, is left out, so its count can be short.", "Energies are from the valence-band top, and states are counted down to −12 eV, or −17 for Ba 5p and As 4s. A shell may have gaps between its marks, so its centre is a mean and needn't be a level. Weight in a distant band can pull a mark far out, and the centre too.", "The shares of the highest filled and the lowest empty state are means over any states that are degenerate with them. Those within 0.3 eV can differ, since a flatter band nearby can outweigh that state.", "The rest of the states lies in shells that aren't named, such as most elements' outer s, or in no orbital, as between the atoms. Most metals' empty p shells aren't projected on, so their neighbours' counts and shares take in part of that weight.", "The empty d shell of Ba is projected on for the shares, and not for the counts.", "The d shell of Ba is wide enough to take in part of the neighbours' states, so its weight in the filled states can be too high.", "These states are calculated without spin–orbit coupling, which would split Ba 5p.", "The remaining notes are on the crystal's structure and ground state.", "A crystal with this formula and space group has been made, but this one began from another, predicted structure, and needn't have the same arrangement of atoms.", "The gap of a halide in r²SCAN is typically 25 to 35% too narrow, by our tests."], "caution": "The crystal's structure or ground state is in some doubt; see the notes after the results.", "structure": {"cell": {"a": 10.522, "b": 6.344, "c": 11.95}, "sites": [["Ba", "4c", 0.2372, 0.25, 0.1106], ["B", "4c", 0.3603, 0.25, 0.4281], ["As", "4c", 0.4817, 0.25, 0.801], ["F", "4c", 0.077, 0.25, 0.815], ["F", "4c", 0.3865, 0.25, 0.9203], ["F", "4c", 0.3245, 0.25, 0.3153], ["F", "4c", 0.4927, 0.25, 0.4353], ["F", "8d", 0.0756, 0.0551, 0.6368], ["F", "8d", 0.1151, 0.5554, 0.2428], ["F", "8d", 0.1887, 0.5709, 0.9807]], "relaxed_in": "r²SCAN", "starting_structure": "a calculated one from the Open Quantum Materials Database"}, "values": {"filled_shells": {"Ba 5p": {"electrons_per_atom": 6.0, "centre_eV": -8.24, "lower_mark_eV": -8.7, "upper_mark_eV": -5.9}, "B 2p": {"electrons_per_atom": 0.8, "centre_eV": -3.99, "lower_mark_eV": -4.2, "upper_mark_eV": -3.1}, "As 4s": {"electrons_per_atom": 0.6, "centre_eV": -8.63, "lower_mark_eV": -9.1, "upper_mark_eV": -7.9}, "As 4p": {"electrons_per_atom": 0.9, "centre_eV": -4.77, "lower_mark_eV": -4.9, "upper_mark_eV": -4.1}, "F 2p": {"electrons_per_atom": 5.6, "centre_eV": -1.86, "lower_mark_eV": -4.9, "upper_mark_eV": -0.3}}, "shares_within_0.3_eV_of_the_valence_band_top_percent": {"F 2p": 99}, "shares_within_0.3_eV_of_the_conduction_band_bottom_percent": {"As 4s": 42, "F 2p": 35, "Ba 5d": 6, "the rest": 17}, "shares_of_the_highest_filled_state_percent": {"F 2p": 100}, "shares_of_the_lowest_empty_state_percent": {"As 4s": 37, "F 2p": 31, "Ba 5d": 3, "the rest": 29}}, "ground_state": {"method": "r²SCAN", "program": "our DFT code", "energy_above_hull_meV_per_atom": 0, "magnetic_order": "none"}, "notes_on_the_results": {"notes": ["The highest energy at which Ba 5p holds most of the states is −7.59 eV, and the next band begins 1.80 eV above that.", "The remaining notes are on the crystal's structure and ground state.", "The crystal's relaxation moved far from the starting structure."]}, "run_times": {"this_property": ["Our DFT code, r²SCAN single point with density of states, 2 runs (52 atoms, 36 k-points, 270-point k-mesh for the density of states): 2.6 to 3.0 min each on 16 vCPUs (Intel Xeon).", "Of these, the runs added for the analysis of the shells (methods run: r²SCAN) used 42 vCPU-minutes.", "Of these, the runs added for the analysis of the band edges (methods run: r²SCAN) used 48 vCPU-minutes.", "A calculation may also rest on runs that weren't added for it."]}}